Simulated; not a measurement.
{"material": "amorphous SiO₂/largely crystalline HfO₂ with an oxide layer of Bi, at 10.9×10¹⁴ cations/cm²", "family": "thinner and thicker dipole layers between amorphous silica and largely crystalline hafnia", "design": {"dopant": "Bi", "codopant": null, "share": 50, "cations": 12}, "added_cations_1e14_per_cm2": {"Bi": 10.88}, "method": "Learned potentials made this structure. NEP89 quenched the two films, and PET-MAD relaxed them, and then, with every mass set to 25 u, melted the middle of the stack at 5000 K, held it at 3200 K for 4.5 ps, cooled it to 1400 K in 9 ps and then to 100 K, and relaxed it. r²SCAN at 500 eV (PAW, Γ point, dipole correction) then relaxed it for up to 12 steps, towards 0.12 eV/Å. Atoms tagged 0 stayed where the potentials put them, and those tagged 2 moved as one body. The undoped stacks' and crystalline oxides' values were calculated beforehand in the DFT code, with the same PAW files. A threshold shift is the vacuum step of a blank, which is the same stack with a layer of HfO₂, less this stack's. The blank's layer has as many cations as this one. What HSE06 adds to the blank is taken from a blank with eight. No cell was tested for whether bonds still join the silica to the hafnia.", "check_against_measurements": "At this dose the method failed its check. With La, Al and Y, mean shifts from the blank were 0.37 V off, where predicting no shift gives 0.29, though the three came out in the measured order. From the stack with no layer, which wasn't the check's zero, they were 0.20 V off. The measured values were interpolated or scaled from other doses, and the other elements and quantities are unchecked at this one. No measured shift was compared for Bi.", "limits": "There is no silicon channel, gate metal or fixed charge, and the layer was put at the interface by hand. The potentials have no explicit long-range electrostatics. PET-MAD's energies favour large dipoles more than r²SCAN's do, so it probably exaggerates differences between layers. The slab's free faces can set its gap. The melt's height is fixed by an assumed volume for each oxide, which the added thickness mostly repeats.", "note": "This is one small glass. Its step scatters from glass to glass by 0.6 to 1.2 V, depending on the layer, so only the mean of many is a prediction. A state's shares are as the DFT code divides it among the atoms, and another division would give other shares.", "zero_of_the_shifts": "The blank only adds HfO₂ to HfO₂, which should shift nothing, yet its vacuum step lies 0.41 ± 0.05 V from that of the stack with no layer, for an unknown cause. So the zero of these shifts is unsure by about that much, and those from the blank were mostly more negative than the measured ones.", "threshold_shift_of_all_cells_V": {"mean": -0.987, "standard_error": 0.062, "cells": 127, "mean_from_the_stack_with_no_layer": -0.577}, "r2SCAN": {"vacuum_step_hafnia_less_silica_eV": -0.657, "slab_gap_eV": 3.028, "highest_filled_state_shares": {"O": 0.79, "Si": 0.0, "Hf": 0.04, "Bi": 0.17}, "lowest_empty_state_shares": {"O": 0.43, "Si": 0.01, "Hf": 0.02, "Bi": 0.54}, "threshold_shift_V": -1.153, "largest_force_left_eV_per_angstrom": 0.105, "dopants": {"Bi": {"effective_coordination_number": 3.84, "oxygen_bond_angstrom": 2.206, "share_of_its_oxygens_on_Si": 0.41, "share_of_its_oxygens_on_Hf": 0.44}}, "Si_O_Si_bridges": 40, "oxygens_on_one_Si": 16, "O_O_bonds": 0}, "structure_from_the_learned_potentials": {"cell_angstrom": [10.5, 10.5, 31.0], "elements": "O Si Si Si O O O Si O O O Si Si O Si O Si Si Si O Si O O Si O O O Si Si O O O O O Si O O Si O O Si O O O O Si O O Si O O O O Si O Si O O O Si Si O O Si O O O O O O O O Hf O O Hf O O O O Hf O O Hf Hf O Hf O O O Hf O Hf O O O O O Hf O Hf O O O Hf O O Hf O O Hf Hf O O Hf O O O O Hf Hf O O O O Hf O Hf O O Hf O O O Hf O O O Hf O Hf O O Hf Bi O O Bi Bi O O Bi O Bi O O O O O Bi Bi O O O O Bi Bi Bi Bi O O O O Bi", "tags": "111000111110010001101110010110011100010110000011001010110000011100100001212122111212211222111112212121112212111121222211221111222212112222221121111111111111111111111111111111", "positions_angstrom": [[0.02, 2.354, 11.777], [3.367, 4.878, 10.996], [6.366, 7.392, 9.036], [1.159, 3.825, 5.838], [6.919, 7.622, 5.854], [6.469, 1.469, 6.075], [10.464, 4.12, 9.765], [5.987, 6.056, 11.76], [4.88, 9.21, 14.506], [8.545, 0.427, 11.156], [3.387, 9.051, 10.995], [8.874, 3.632, 6.163], [10.361, 4.846, 8.339], [8.217, 8.223, 17.672], [3.841, 4.795, 5.642], [1.033, 4.197, 7.425], [7.846, 0.888, 6.753], [8.241, 1.3, 9.757], [4.416, 9.701, 9.905], [4.77, 3.497, 5.243], [4.776, 6.887, 18.443], [9.791, 1.426, 9.296], [2.632, 0.037, 14.006], [8.081, 8.376, 6.738], [1.217, 0.791, 8.075], [4.787, 4.893, 11.84], [1.856, 8.238, 7.256], [8.403, 3.884, 15.933], [0.286, 0.112, 9.17], [8.982, 2.022, 6.457], [10.392, 9.069, 8.707], [2.188, 1.986, 16.32], [5.535, 8.57, 9.711], [6.766, 1.137, 17.99], [2.26, 1.358, 6.972], [3.602, 4.779, 7.241], [3.718, 9.927, 8.465], [10.091, 0.752, 11.73], [2.317, 4.683, 5.049], [7.331, 2.513, 10.27], [0.45, 3.856, 11.291], [7.567, 8.204, 8.297], [1.594, 2.268, 5.823], [10.159, 4.002, 5.212], [4.715, 6.122, 5.32], [6.066, 3.047, 6.126], [2.946, 6.453, 11.028], [5.09, 0.517, 10.498], [0.318, 7.854, 7.731], [0.245, 6.421, 8.505], [2.832, 7.973, 13.327], [8.157, 9.908, 6.196], [2.57, 8.684, 15.911], [4.162, 3.597, 8.183], [10.116, 0.214, 13.237], [3.55, 7.724, 11.895], [7.372, 3.883, 5.602], [3.384, 2.216, 7.784], [7.768, 0.681, 8.338], [3.17, 9.232, 7.089], [5.41, 7.195, 6.33], [3.928, 4.101, 9.679], [6.599, 6.319, 10.251], [3.253, 9.107, 14.498], [5.585, 6.609, 7.845], [2.811, 0.039, 6.196], [0.676, 10.475, 10.756], [9.612, 7.793, 6.61], [8.996, 4.578, 7.486], [4.389, 8.449, 6.398], [5.712, 3.369, 7.698], [5.142, 7.397, 12.194], [4.218, 0.039, 25.522], [4.524, 6.961, 20.104], [5.69, 0.04, 24.137], [3.285, 0.02, 21.793], [2.925, 8.797, 25.894], [8.21, 7.038, 23.943], [7.361, 10.121, 20.076], [5.445, 8.364, 18.253], [0.59, 8.794, 20.604], [8.213, 3.539, 23.944], [9.62, 8.82, 22.092], [4.218, 3.54, 25.524], [6.802, 5.292, 24.428], [0.36, 10.464, 15.966], [0.575, 1.811, 20.645], [5.685, 7.041, 24.135], [0.119, 1.789, 25.945], [0.118, 8.791, 25.947], [5.794, 8.781, 20.489], [7.066, 5.3, 22.322], [8.492, 3.561, 21.798], [1.862, 3.559, 20.257], [7.038, 8.833, 22.255], [2.964, 0.04, 23.936], [5.366, 8.788, 25.95], [1.826, 8.765, 22.273], [9.47, 3.539, 25.525], [5.93, 5.725, 18.386], [1.551, 5.294, 24.423], [9.593, 1.771, 22.045], [7.102, 1.742, 22.17], [4.578, 3.709, 20.192], [1.555, 1.792, 24.421], [0.434, 7.043, 24.132], [4.619, 10.39, 20.183], [6.805, 1.79, 24.43], [1.826, 1.821, 22.274], [0.833, 8.819, 18.424], [1.498, 7.149, 17.555], [5.841, 5.239, 20.641], [5.69, 3.541, 24.138], [9.589, 5.322, 22.031], [1.554, 8.792, 24.42], [0.439, 0.041, 24.131], [0.116, 5.291, 25.947], [5.363, 5.291, 25.951], [4.366, 8.697, 21.99], [0.557, 5.313, 20.576], [9.468, 7.04, 25.524], [8.216, 0.034, 23.944], [1.805, 5.304, 22.249], [8.366, 8.331, 14.623], [9.916, 3.552, 20.25], [8.453, 0.018, 21.835], [2.962, 3.542, 23.94], [9.472, 0.038, 25.524], [8.176, 5.292, 25.898], [8.179, 1.792, 25.899], [8.476, 7.082, 21.868], [2.922, 5.296, 25.894], [7.261, 3.837, 20.231], [3.431, 6.567, 17.644], [6.803, 8.79, 24.428], [2.958, 7.049, 23.938], [0.437, 3.542, 24.132], [2.926, 1.793, 25.893], [4.215, 7.042, 25.523], [5.366, 1.79, 25.95], [3.178, 7.022, 21.84], [1.854, 7.076, 20.298], [8.176, 8.789, 25.901], [3.234, 3.552, 21.774], [0.958, 3.422, 17.579], [0.622, 1.56, 18.529], [9.144, 3.883, 14.471], [0.027, 8.667, 14.694], [8.566, 10.459, 18.267], [8.1, 5.472, 16.274], [2.112, 3.963, 11.457], [1.15, 1.429, 14.492], [6.203, 1.364, 13.297], [1.988, 0.093, 17.599], [1.869, 0.033, 20.358], [7.022, 10.303, 15.568], [4.345, 5.337, 22.082], [9.835, 0.037, 20.224], [7.012, 3.086, 15.799], [6.771, 8.121, 16.111], [5.822, 1.843, 20.276], [4.297, 1.794, 21.921], [9.804, 7.105, 20.257], [7.117, 7.024, 20.35], [10.342, 5.033, 12.161], [9.073, 5.767, 13.632], [5.615, 2.285, 11.497], [5.82, 1.496, 16.189], [6.707, 9.859, 13.411], [0.324, 7.013, 16.0], [9.428, 3.189, 16.992], [7.12, 5.584, 12.76], [0.524, 5.638, 18.455], [8.308, 6.137, 18.402]]}, "structure_after_r2SCAN": {"cell_angstrom": [10.5, 10.5, 31.0], "elements": "O Si Si Si O O O Si O O O Si Si O Si O Si Si Si O Si O O Si O O O Si Si O O O O O Si O O Si O O Si O O O O Si O O Si O O O O Si O Si O O O Si Si O O Si O O O O O O O O Hf O O Hf O O O O Hf O O Hf Hf O Hf O O O Hf O Hf O O O O O Hf O Hf O O O Hf O O Hf O O Hf Hf O O Hf O O O O Hf Hf O O O O Hf O Hf O O Hf O O O Hf O O O Hf O Hf O O Hf Bi O O Bi Bi O O Bi O Bi O O O O O Bi Bi O O O O Bi Bi Bi Bi O O O O Bi", "tags": "111000111110010001101110010110011100010110000011001010110000011100100001212122111212211222111112212121112212111121222211221111222212112222221121111111111111111111111111111111", "positions_angstrom": [[0.022, 2.339, 11.76], [3.389, 4.856, 11.009], [6.372, 7.381, 9.037], [1.159, 3.825, 5.838], [6.919, 7.622, 5.854], [6.469, 1.469, 6.075], [10.481, 4.118, 9.763], [6.01, 6.048, 11.759], [4.956, 9.242, 14.465], [8.569, 0.392, 11.132], [3.376, 9.012, 10.971], [8.874, 3.632, 6.163], [10.361, 4.846, 8.339], [8.304, 8.178, 17.642], [3.841, 4.795, 5.642], [1.033, 4.197, 7.425], [7.846, 0.888, 6.753], [8.249, 1.288, 9.757], [4.415, 9.683, 9.909], [4.77, 3.497, 5.243], [4.84, 6.945, 18.426], [9.793, 1.426, 9.283], [2.714, 0.077, 13.956], [8.081, 8.376, 6.738], [1.217, 0.791, 8.075], [4.817, 4.872, 11.842], [1.856, 8.238, 7.256], [8.414, 3.87, 15.935], [0.288, 0.112, 9.166], [8.982, 2.022, 6.457], [10.392, 9.069, 8.707], [2.22, 2.013, 16.26], [5.534, 8.558, 9.698], [6.808, 1.07, 17.912], [2.26, 1.358, 6.972], [3.602, 4.779, 7.241], [3.718, 9.927, 8.465], [10.105, 0.738, 11.724], [2.317, 4.683, 5.049], [7.33, 2.484, 10.292], [0.478, 3.836, 11.286], [7.567, 8.204, 8.297], [1.594, 2.268, 5.823], [10.159, 4.002, 5.212], [4.715, 6.122, 5.32], [6.066, 3.047, 6.126], [2.951, 6.42, 11.071], [5.104, 0.477, 10.534], [0.318, 7.854, 7.731], [0.245, 6.421, 8.505], [2.883, 7.989, 13.342], [8.157, 9.908, 6.196], [2.641, 8.756, 15.891], [4.162, 3.597, 8.183], [10.128, 0.184, 13.22], [3.566, 7.707, 11.902], [7.372, 3.883, 5.602], [3.384, 2.216, 7.784], [7.768, 0.681, 8.338], [3.17, 9.232, 7.089], [5.41, 7.195, 6.33], [3.941, 4.104, 9.675], [6.611, 6.307, 10.242], [3.33, 9.154, 14.474], [5.585, 6.609, 7.845], [2.811, 0.039, 6.196], [0.688, 10.473, 10.742], [9.612, 7.793, 6.61], [8.996, 4.578, 7.486], [4.389, 8.449, 6.398], [5.712, 3.369, 7.698], [5.159, 7.387, 12.175], [4.272, 0.103, 25.5], [4.574, 7.022, 20.082], [5.744, 0.104, 24.115], [3.349, 0.083, 21.779], [2.979, 8.861, 25.872], [8.264, 7.103, 23.921], [7.443, 10.129, 20.051], [5.517, 8.41, 18.229], [0.653, 8.852, 20.584], [8.268, 3.604, 23.922], [9.686, 8.883, 22.068], [4.272, 3.604, 25.503], [6.856, 5.357, 24.406], [0.425, 10.472, 15.932], [0.641, 1.867, 20.619], [5.739, 7.105, 24.113], [0.173, 1.854, 25.923], [0.172, 8.855, 25.925], [5.851, 8.831, 20.472], [7.124, 5.366, 22.3], [8.555, 3.618, 21.776], [1.926, 3.618, 20.235], [7.096, 8.888, 22.234], [3.019, 0.105, 23.914], [5.42, 8.853, 25.928], [1.886, 8.824, 22.247], [9.524, 3.604, 25.503], [5.99, 5.779, 18.386], [1.606, 5.358, 24.401], [9.662, 1.825, 22.025], [7.164, 1.802, 22.124], [4.636, 3.77, 20.177], [1.609, 1.856, 24.4], [0.488, 7.107, 24.11], [4.699, 10.457, 20.179], [6.859, 1.854, 24.408], [1.892, 1.883, 22.247], [0.904, 8.882, 18.396], [1.556, 7.178, 17.578], [5.89, 5.306, 20.635], [5.744, 3.605, 24.116], [9.648, 5.385, 22.007], [1.608, 8.856, 24.398], [0.493, 0.106, 24.109], [0.17, 5.356, 25.926], [5.417, 5.355, 25.929], [4.427, 8.75, 21.974], [0.615, 5.36, 20.562], [9.522, 7.105, 25.502], [8.27, 0.098, 23.922], [1.866, 5.371, 22.221], [8.48, 8.252, 14.573], [9.973, 3.604, 20.233], [8.518, 0.076, 21.817], [3.017, 3.606, 23.919], [9.527, 0.102, 25.502], [8.23, 5.357, 25.876], [8.233, 1.856, 25.877], [8.532, 7.146, 21.851], [2.977, 5.36, 25.872], [7.327, 3.92, 20.204], [3.49, 6.612, 17.638], [6.857, 8.855, 24.406], [3.012, 7.114, 23.916], [0.491, 3.607, 24.11], [2.98, 1.857, 25.871], [4.269, 7.106, 25.501], [5.42, 1.854, 25.928], [3.232, 7.087, 21.82], [1.91, 7.139, 20.261], [8.23, 8.854, 25.879], [3.287, 3.616, 21.759], [1.008, 3.459, 17.517], [0.725, 1.619, 18.502], [9.115, 3.824, 14.457], [0.132, 8.663, 14.686], [8.612, 10.446, 18.242], [8.151, 5.475, 16.259], [2.143, 3.918, 11.448], [1.189, 1.434, 14.457], [6.326, 1.333, 13.303], [2.059, 0.126, 17.559], [1.944, 0.085, 20.338], [7.158, 10.238, 15.498], [4.405, 5.406, 22.075], [9.898, 0.1, 20.19], [6.999, 3.104, 15.87], [6.907, 8.043, 16.068], [5.875, 1.913, 20.238], [4.368, 1.863, 21.898], [9.853, 7.162, 20.231], [7.181, 7.075, 20.327], [10.396, 5.005, 12.178], [9.109, 5.727, 13.652], [5.639, 2.235, 11.541], [5.892, 1.405, 16.099], [6.808, 9.807, 13.383], [0.431, 7.013, 15.994], [9.469, 3.201, 16.983], [7.158, 5.616, 12.755], [0.58, 5.66, 18.446], [8.359, 6.114, 18.424]]}, "run_times": ["melt and quench of 2 cells with the learned potential PET-MAD, 64 runs (174 atoms): 2,103 to 5,799 s each on 4 vCPUs (AMD EPYC, Intel Xeon).", "r²SCAN relaxation, 127 runs (174 atoms): 125 to 728 s each on 16 vCPUs (AMD EPYC, Intel Xeon).", "HSE06 single point, 4 runs (174 atoms): 515 to 901 s each on 16 vCPUs (AMD EPYC)."]}